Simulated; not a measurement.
{"formula": "K2U3O8(TeO3)2", "space_group": "P-1", "property": "Bader charges", "method": {"name": "r²SCAN, with Bader's analysis of the density", "program": "our DFT code", "known_error": "In our tests on over 100 crystals, our DFT code's and VASP's mean charges of an element differed by 0.01 e in the median, and by about 0.3 e at most, in perchlorates, where our DFT code's match a calculation with all the electrons."}, "notes": ["Sites are numbered by element in the order of the structure's list, and are given only where an element's atoms differ by 0.05 e or more.", "A Bader charge is not an oxidation state: in a salt it's usually smaller, and in an alloy it also counts how the atoms share the space.", "Our own script averages the atoms' charges, and gives any maximum of the density on a bond between two like atoms of a non-metal or metalloid to those atoms.", "The values leave out spin–orbit coupling.", "The remaining notes are on the crystal's structure and ground state.", "Where empty 5f levels set the gap, that in r²SCAN can be far narrower than a hybrid functional's, and we haven't tested it against measurement.", "With spin–orbit coupling a gap in r²SCAN is usually too narrow, so it needn't be nearer the real one than the gap without."], "values": {"mean_charges_e": {"K": 0.89, "U": 3.05, "Te": 2.4, "O": -1.12}, "charges_of_unlike_sites_e": {"O1": -1.17, "O2": -0.97, "O3": -1.25, "O4": -1.0, "O5": -1.24, "O6": -1.01, "O7": -1.23}, "mean_basin_volumes_Å3": {"K": 20.0, "U": 14.5, "Te": 20.9, "O": 16.4}}, "structure": {"cell": {"a": 6.918, "b": 7.005, "c": 7.995, "alpha": 101.92, "beta": 104.01, "gamma": 99.18}, "sites": [["K", "2i", 0.3973, 0.704, 0.8398], ["U", "1a", 0, 0, 0], ["U", "2i", 0.1673, 0.6015, 0.2377], ["Te", "2i", 0.3168, 0.1616, 0.4863], ["O", "2i", 0.0095, 0.681, 0.9758], ["O", "2i", 0.0513, 0.3971, 0.675], ["O", "2i", 0.1908, 0.9606, 0.2715], ["O", "2i", 0.2344, 0.0354, 0.933], ["O", "2i", 0.2637, 0.3575, 0.3646], ["O", "2i", 0.397, 0.6105, 0.1611], ["O", "2i", 0.4093, 0.8082, 0.5184]], "relaxed_in": "r²SCAN", "starting_structure": "a measured one from the Crystallography Open Database"}, "ground_state": {"method": "r²SCAN", "program": "our DFT code", "energy_above_hull_meV_per_atom": 0, "magnetic_order": "none"}, "run_times": {"this_property": ["Our DFT code, r²SCAN single point with Bader charges (21 atoms, 120 k-points): 41 s on 16 vCPUs (AMD EPYC)."]}}